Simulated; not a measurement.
{"formula": "CsHgNbCl6", "space_group": "P312", "property": "relaxed structure and formation energy", "method": {"name": "r²SCAN+rVV10", "program": "dft"}, "notes": ["A learned potential took the relaxation's first steps, and DFT finished it. No distortion of lower symmetry was looked for, except any that an order of spins or orbitals brings, so the crystal may be unstable against one.", "The values with spin–orbit coupling rest on a further run, with no atom moved. All the others leave it out.", "The hull is built from a list of measured and predicted phases of these elements, in the same method. Most of those were relaxed by a learned potential and then loosely by DFT, which in a few left the potential's cell as it was.", "In our tests the cohesive energies of 22 transition metals missed by 0.4 eV per atom on average, and a compound carries its elements' errors in proportion.", "Our list of phases has no other structure of this formula, so none was compared.", "The gap of a halide in r²SCAN+rVV10 is typically 25 to 35% too narrow, by our tests."], "structure": {"cell": {"a": 7.849, "c": 5.963}, "sites": [["Cs", "1a", 0, 0, 0], ["Hg", "1d", "1/3", "2/3", 0.5], ["Nb", "1f", "2/3", "1/3", 0.5], ["Cl", "6l", 0.4198, 0.0849, 0.7276]], "relaxed_in": "r²SCAN+rVV10", "before_relaxation": {"source": "a calculated one from the Alexandria database", "space_group": "P312", "cell": {"a": 8.006, "c": 6.52}, "sites": [["Cs", "1a", 0, 0, 0], ["Hg", "1d", "1/3", "2/3", 0.5], ["Nb", "1f", "2/3", "1/3", 0.5], ["Cl", "6l", 0.4197, 0.091, 0.7106]]}}, "values": {"formation_energy_eV_per_atom": -1.527, "energy_above_hull_meV_per_atom": 124, "cohesive_energy_eV_per_atom": 3.32, "band_gap_eV": 1.27, "gap_is_direct": false, "least_direct_gap_eV": 1.31, "density_g_per_cm3": 3.34, "volume_Å3_per_atom": 35.35, "magnetic_order": "none", "formation_energy_with_spin_orbit_eV_per_atom": -1.518, "band_gap_with_spin_orbit_eV": 1.24, "least_direct_gap_with_spin_orbit_eV": 1.29, "dimensions_of_bonding": 3, "is_polar": false, "nearest_neighbours_Å": {"Nb–Cl": 2.37, "Hg–Cl": 3.29, "Cs–Cl": 3.43}, "neighbours": {"Cs": "6 Cl at 3.43 Å", "Hg": "6 Cl at 3.29 Å", "Nb": "6 Cl at 2.37 Å [NbCl₆ octahedron]", "Cl": "1 Nb at 2.37 Å, 1 Hg at 3.29 Å and 1 Cs at 3.43 Å"}, "lowest_mixture_of_other_formulas": [{"formula": "CsNbCl6", "space_group": "C2/c", "share_of_atoms": 0.889, "formation_energy_eV_per_atom": -1.857, "structure_is_from": "the Materials Project"}, {"formula": "Hg", "share_of_atoms": 0.111}], "energy_above_that_mixture_meV_per_atom": 124}, "notes_on_the_results": {"notes": ["Through its 6 Cl, Hg shares edges with 3 Nb. Through its 6 Cl, Nb shares edges with 3 Hg. That count leaves out Cs.", "The formation energy is relative to bcc Cs, solid Hg, bcc Nb and Cl₂ molecules.", "No moments survive from a start with parallel spins.", "The band gap is indirect, from a point near k = (0.33, 0.33, 0.48) to a point near k = (0, 0, 0.43). The least direct gap lies at L. Here k is in the reciprocal axes of the conventional cell."], "on_the_method": {"known_error": "On compounds with a large volume per atom in our tests, it missed measured formation enthalpies by 0.06 eV per atom and volumes by 1.7% on average. Its competing phases and elements may have used any of our builds. Put on one zero, their energies agreed within 0.13 meV per atom in nine of ten, but about one magnetic run in fifty ended in another state."}}, "run_times": {"relaxation_and_ground_state": ["The learned potential PET-MAD, first guess at the structure, which DFT may not use (9 atoms): 11 s on 4 vCPUs (AMD EPYC).", "r²SCAN+rVV10 single point, 2 runs (9 atoms): 9 s (24 k-points) and 19 s (36 k-points, spin-polarised) on 4 vCPUs (Intel Xeon).", "r²SCAN+rVV10 relaxation (9 atoms, 36 k-points, 6 steps): 22 s on 4 vCPUs (Intel Xeon).", "r²SCAN+rVV10 relaxation (9 atoms, 175 k-points, 2 steps): 8 s on 16 vCPUs (Intel Xeon).", "r²SCAN+rVV10 single point with band energies, 3 runs (9 atoms, 36 k-points): from 12 s (bands at 7 k-points) to 24 s (bands at 35 k-points) on 4 vCPUs (Intel Xeon), summing to 60 s.", "r²SCAN+rVV10+SOC single point with band energies (9 atoms, 24 k-points, bands at 11 k-points): 19 s on 16 vCPUs (Intel Xeon).", "Together these used 15 vCPU-minutes."]}}